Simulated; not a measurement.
{"formula": "CaBi2HfO6", "space_group": "R3", "property": "point defect", "of": {"defect": "La on Ca's site"}, "method": {"name": "HSE06 supercell at one k-point, with the atoms held where r²SCAN left them after a search in PBEsol, and corrected for its size", "program": "VASP 6.6.1, with our DFT code for the band gap and the permittivities, and pydefect 0.10.1 for the correction"}, "notes": ["Charges from +1 to −1 were calculated, in a supercell of 60 atoms whose images lie 10.3 Å apart. There, at one mean-value k-point, away from Γ, VASP relaxed eleven defect structures with PBEsol, and then, with r²SCAN, the best at each charge that the defect held. A relaxation stops, often at its first step in the second functional, once it is predicted to gain under 4 meV more in the first or 8 meV in the second, and that gain is counted. One that runs out of steps may have up to 50 meV left. The size correction (after Kumagai and Oba) uses a static permittivity of 24 to 36 by axis.", "Where La has a partly filled d or f shell, its levels are less sure, since its structures and spins come from semilocal functionals, and a hybrid too can misplace such a shell.", "This La has its usual valence at a charge of +1, so at −1 the last electrons may be trapped on the host's atoms beside it. Only the nearest neighbours are listed, so longer bonds may be left out.", "In such a compound of Bi, HSE06's gap may be too wide as well as too narrow, and the levels' depths err with it.", "The remaining notes are on the crystal's structure and ground state.", "With spin–orbit coupling a gap in r²SCAN is usually too narrow, so it needn't be nearer the real one than the gap without."], "values": {"host_band_gap_eV": 4.29, "stable_charges": [1, -1], "transition_levels": [{"charges": "+1/-1", "above_valence_band_eV": 3.13, "below_conduction_band_eV": 1.16}]}, "structure": {"cell": {"a": 5.913, "c": 14.847}, "sites": [["Ca", "3a", 0, 0, 0], ["Bi", "3a", 0, 0, 0.2172], ["Bi", "3a", 0, 0, 0.7148], ["Hf", "3a", 0, 0, 0.5053], ["O", "9b", 0.0123, 0.4195, 0.78], ["O", "9b", 0.0284, 0.7519, 0.6079]], "relaxed_in": "r²SCAN", "starting_structure": "a calculated one from the Alexandria database"}, "ground_state": {"method": "r²SCAN", "program": "our DFT code", "energy_above_hull_meV_per_atom": 54, "magnetic_order": "none"}, "notes_on_the_results": {"notes": ["VASP then ran HSE06 on three of the defect's structures and on the perfect cell, with the atoms held. Those are the states that were stable in r²SCAN or might become so, with any other spin that lay lowest in PBEsol but that neither of the two could hold, and the hybrid hasn't tested any other charge. The valence-band top is the perfect cell's highest level, moved by r²SCAN's step from its k-point to the true top, and the gap of 4.3 eV is HSE06's by our DFT code. These values leave out spin–orbit coupling, which narrows the ground state's gap by 0.59 eV.", "As the Fermi level rises through the gap, the defect's charge goes from +1 to −1. (+1/−1) lies 3.13 eV above the valence-band top and 1.16 eV below the conduction-band bottom. It takes more than one electron at once (negative U), and there the charge 0 lies 0.18 eV higher.", "Counting from the valence-band top, the study from r²SCAN's energies, in the same gap, has (+1/−1) at 3.12 eV.", "At a charge of +1, it has 6 O at 2.33 to 2.49 Å, where Ca had 6 O at 2.27 to 2.41 Å. At a charge of −1, it has 6 O at 2.37 to 2.48 Å, where Ca had 6 O at 2.27 to 2.41 Å, and lies 0.4 Å off the site, and one Bi atom has moved 0.8 Å away from the defect's site.", "The remaining notes are on the crystal's structure and ground state.", "Without spin–orbit coupling, a wide gap in r²SCAN of an oxide of Bi is typically within about 10% of the measured edge of absorption."], "on_the_method": {"known_error": "Twenty donors' levels were 0.13 eV from measured ones on average, but the eight deeper than 0.1 eV were 0.3 off and the worst 1.2."}}, "run_times": {"this_property": ["Our DFT code, r²SCAN single point (10 atoms, 4×4×4 k-mesh): 7 s on 4 vCPUs (AMD EPYC).", "Our DFT code, HSE06 single point with band energies (10 atoms, 50 k-points, bands at 2 k-points): 36 s on 16 vCPUs (AMD EPYC).", "Our DFT code, r²SCAN single point with band energies (10 atoms, 5×5×5 k-mesh, bands at 4 k-points): 10 s on 4 vCPUs (AMD EPYC).", "Our DFT code, r²SCAN DFPT Γ-point phonons, permittivity and Born charges with their ground state (10 atoms, 4×4×4 k-mesh, further k-points of its own for the field's response): 26 s on 16 vCPUs (AMD EPYC).", "pydefect, finite-size charge corrections, 12 runs: 2 to 4 s each on 4 vCPUs (AMD EPYC), summing to 35 s.", "Its runs, timed or not, include those on the perfect crystal, and the semilocal search for the defect's structures."]}}